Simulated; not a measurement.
{"formula": "Sc4Mo2Sn3C3", "space_group": "C2/c", "property": "Mössbauer parameters", "of": {"nucleus": "119Sn"}, "method": {"name": "r²SCAN", "program": "dft", "known_error": "In our tests its isomer shifts missed 27 measured ones by 0.12 mm/s on average, and its splittings were typically a quarter off, and too large for tin(II)."}, "notes": ["The parameters are for atoms at rest. Velocities are for the γ ray of 23.87 keV. The splitting has the sign of eQVzz, for the excited level's tabulated quadrupole moment Q of −132 mb (Stone, IAEA, INDC(NDS)-0833, 2021). A site's number counts its element's sites in the structure's order.", "The isomer shift is against CaSnO₃ or SnO₂, from the density at the nucleus by a straight line that is fitted to the measured shifts of 27 sites. How well it ranks similar crystals hasn't been tested.", "Spin–orbit coupling is left out, which can move the gradients at and beside Sn. In our tests it moved some heavy elements' by next to nothing, and Bi's in Bi₂Se₃ by over half."], "values": {"sites": {"Sn1": {"isomer_shift_mm_per_s": 2.08, "quadrupole_splitting_mm_per_s": 2.28, "Vzz_1e21_V_per_m2": -27.2, "asymmetry": 0.27, "Vzz_axis": "at 34° to its shortest bond (to Mo)"}, "Sn2": {"isomer_shift_mm_per_s": 2.12, "quadrupole_splitting_mm_per_s": 2.4, "Vzz_1e21_V_per_m2": -28.9, "asymmetry": 0.16, "Vzz_axis": "at 90° to its shortest bond (to Sn)"}}, "mean_isomer_shift_mm_per_s": 2.11}, "structure": {"cell": {"a": 9.816, "b": 5.716, "c": 14.453, "beta": 102.77}, "sites": [["Sc", "8f", 0.1114, 0.0755, 0.0871], ["Sc", "8f", 0.2174, 0.0884, 0.4128], ["Mo", "8f", 0.0657, 0.4108, 0.926], ["Sn", "4e", 0, 0.8856, 0.25], ["Sn", "8f", 0.1547, 0.4304, 0.249], ["C", "4c", 0.25, 0.25, 0], ["C", "8f", 0.0785, 0.2637, 0.5]], "relaxed_in": "r²SCAN", "starting_structure": "a calculated one from the Open Quantum Materials Database"}, "ground_state": {"method": "r²SCAN", "program": "dft", "energy_above_hull_meV_per_atom": 0, "magnetic_order": "none"}, "notes_on_the_results": {"notes": ["By Löwdin's projections, Sn1's valence shell holds 1.45 s and 2.90 p electrons, of which the p orbital along the axis of Vzz holds 1.21 electrons, and the two across it 0.84 each on average; Sn2's valence shell holds 1.47 s and 2.89 p electrons, of which the p orbital along the axis of Vzz holds 1.23 electrons, and the two across it 0.83 each on average. These counts move charge from anions to cations, so they compare only between sites with like neighbours, and to about 0.03 electron. In our tests such counts followed large changes of a gradient, but not always those of about 10%. In a few test crystals an s electron was worth about +3.6 mm/s of shift, and a p electron −0.4."]}, "run_times": {"this_property": ["r²SCAN single point with electric field gradients, 2 runs (24 atoms): 17 s (243 k-points) and 35 s (484 k-points) on 16 vCPUs (AMD EPYC).", "r²SCAN single point (24 atoms, 243 k-points): 31 s on 16 vCPUs (AMD EPYC).", "Together these used 22 vCPU-minutes."]}}